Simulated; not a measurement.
{"formula": "Zn4Ga3Al", "space_group": "C2/m", "property": "optical response and colour of a metal", "method": {"name": "r²SCAN", "program": "dft", "known_error": "In our tests on 21 metals, its reflectance near 633 nm missed the measured one by 4 percentage points in the median, but by 19 to 28 in copper, TiN and AuAl₂, and in an earlier test by 38 in VN."}, "notes": ["The spectrum is that of independent particles, without local fields or spin–orbit coupling. The free electrons' damping isn't calculated, but taken as 0.1 eV. The transitions between bands are smeared by 0.1 eV, and their lifetimes, which would smooth peaks and dips, are left out.", "A reflectance is a flat surface's at normal incidence, and the colour is that of its mirror reflection in daylight. They and ε are means over polarisations. The film is free-standing and has that mean ε, and the sunlight is AM1.5G. The sphere is far smaller than the wavelength, and a value for a range is a mean over photon energy.", "The lowest plasmon is taken as the first energy at which ε₁ rises through zero with an ε₂ under 2, or under 5 if that zero is sharp. The strongest peak of energy loss can lie far higher. Over 8 eV ε₁ often grazes zero, so the plasmon can be many eV wide, and another zero could have counted. Its energy hasn't been tested against measurement."], "caution": "The crystal's structure or ground state is in some doubt; see the notes after the results.", "values": {"unscreened_plasma_energy_of_free_electrons_eV": 7.07, "least_unscreened_plasma_energy_over_polarisations_eV": 6.41, "polarisation_of_plasmon_and_onset": "in the direction in which the crystal conducts best", "lowest_plasmon_eV": 13.35, "interband_onset_eV": null, "reflectance_percent": {"450 nm": 82, "550 nm": 81, "633 nm": 81, "650 nm": 81}, "permittivity_at_633_nm": {"ε1": -37, "ε2": 41}, "interband_ε2": {"0.5 eV": 80, "0.75 eV": 79, "1 eV": 75, "1.25 eV": 68, "1.5 eV": 60, "2 eV": 37, "3 eV": 11, "5 eV": 2.5}, "plasmonic_quality_−ε1/ε2_at_633_nm": 0.91, "colour_CIELAB": {"L*": 92, "a*": 0, "b*": 0, "C*": 0}, "sunlight_absorbed_by_an_opaque_piece_percent": 20, "daylight_through_a_10_nm_film_percent": 9, "width_of_hyperbolic_range_eV": 0.0, "absorption_of_a_small_sphere_in_water_um2_per_um3": {"400 to 700 nm": 5.4, "700 to 1350 nm": 1.9}, "mean_interband_ε2_from_800_to_2500_nm": 72}, "structure": {"cell": {"a": 16.839, "b": 2.738, "c": 5.912, "beta": 91.73}, "sites": [["Zn", "4i", 0.124, 0, 0.4015], ["Zn", "4i", 0.2771, 0, 0.3307], ["Ga", "2a", 0, 0, 0], ["Ga", "4i", 0.1615, 0, 0.9871], ["Al", "2d", 0, 0.5, 0.5]], "relaxed_in": "r²SCAN", "starting_structure": "a calculated one from the Alexandria database"}, "ground_state": {"method": "r²SCAN", "program": "dft", "energy_above_hull_meV_per_atom": 90, "magnetic_order": "none"}, "notes_on_the_results": {"notes": ["The free electrons' plasma energy is 7.07 eV (7.6 along b, 7.1 at 31° from c and 6.4 at 29° from a). The plasmon is given for light polarised in the direction in which the crystal conducts best. With the transitions between bands, the lowest plasmon lies at 13.35 eV, where that polarisation's ε₁ rises through zero and ε₂, with the free electrons' part, is 0.39.", "For light polarised in the direction in which the crystal conducts best, the ε₂ of the transitions between bands is already over 1 at 0.3 eV, the lowest energy that is looked at, so no onset is given. A clear window, in which it stays under 1 just above the plasmon, is looked for only where the plasmon lies under 5 eV.", "At 633 nm, depending on the polarisation, the reflectance runs from 78 to 85%, a contrast of 7 points.", "The absorption of a small sphere of it in water has no strong, clear peak between 0.5 and 5 eV, but rises to 62 μm² per μm³ by 5 eV. The sphere's plasmon needs ε₁ near −3.5 and a small ε₂.", "From 1.27 eV to 1.45 eV, ε₁ is negative for one polarisation and positive for another. But to count as hyperbolic it has to be larger in size than ε₂ in both, and no such range is 0.05 eV wide. Within that stretch it comes nearest at 1.36 eV, where ε is −46 + 75i along b and 1.6 + 56i at 22° from c.", "The remaining notes are on the crystal's structure and ground state.", "The crystal's relaxation moved far from the starting structure."]}, "run_times": {"this_property": ["r²SCAN single point with independent-particle optics (8 atoms, 480 k-points, 240-point k-mesh for the optics, 88 bands, k·p interpolation between the k-points): 1.7 min on 4 vCPUs (AMD EPYC)."]}}